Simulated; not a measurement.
{"formula": "Ba2InO3Cl", "space_group": "P4/nmm", "property": "effective masses", "method": {"name": "r²SCAN without spin–orbit coupling or phonons, as the bare bands' conductivity masses, averaged over each edge's carriers at 300 K", "program": "The DFT code and BoltzTraP2 26.3.1", "known_error": "In our tests against HSE06 with spin–orbit coupling, r²SCAN's mean masses were 8% off for the electrons of 12 semiconductors and 13% off for the holes of nine, which were mostly too light."}, "notes": ["A carrier's mass is the harmonic mean over directions.", "The distance to the next band is the least at one k-point, among the states within 0.1 eV of the edge.", "Values are capped at 50 mₑ. A heavier mass is only rough, and the interpolation's noise can make it far too light.", "The remaining notes are on the crystal's structure and ground state.", "The gap in r²SCAN is typically 20 to 30% too narrow, by our tests."], "values": {"electron_mass_mₑ": 0.39, "electron_masses_by_direction_mₑ": {"in the ab plane": 0.32, "along c": 0.74}, "electron_density_of_states_mass_mₑ": 0.4, "effective_density_of_conduction_states_at_300_K_per_cm3": 6.4e+18, "conduction_bottom_at": "Γ", "distance_to_the_next_conduction_band_eV": 0.13, "hole_mass_mₑ": 0.94, "hole_masses_by_direction_mₑ": {"in the ab plane": 0.63, "along c": "over 50"}, "hole_density_of_states_mass_mₑ": 2.3, "effective_density_of_valence_states_at_300_K_per_cm3": 8.7e+19, "valence_top_at": "A", "distance_to_the_next_valence_band_eV": 0.0}, "structure": {"origin_choice": 2, "cell": {"a": 4.238, "c": 15.067}, "sites": [["Ba", "2c", 0.25, 0.25, 0.0946], ["Ba", "2c", 0.25, 0.25, 0.3511], ["In", "2c", 0.25, 0.25, 0.7868], ["O", "2c", 0.25, 0.25, 0.9255], ["O", "4f", 0.75, 0.25, 0.237], ["Cl", "2c", 0.25, 0.25, 0.5751]], "relaxed_in": "r²SCAN", "starting_structure": "a calculated one from the Materials Project"}, "ground_state": {"method": "r²SCAN", "program": "dft", "energy_above_hull_meV_per_atom": 0, "magnetic_order": "none"}, "notes_on_the_results": {"notes": ["Holes, whose edge lies at A: 0.63 mₑ in the ab plane and over 15000 along c, with a harmonic mean of 0.94. Their density-of-states mass, with all bands and valleys, is 2.29 mₑ. Two bands meet at the edge."]}, "run_times": {"this_property": ["r²SCAN single point with band energies, 3 runs (14 atoms, 32 k-points): from 7 s (bands at 1 k-point) to 21 s (bands at 45 k-points) on 4 vCPUs (AMD EPYC), summing to 40 s.", "r²SCAN single point with band energies, 4 runs (14 atoms, 32 k-points): from 12 s (bands at 96 k-points) to 13 s (bands at 134 k-points) on 16 vCPUs (AMD EPYC), summing to 49 s.", "BoltzTraP2, band interpolation and Boltzmann transport (14 atoms, 6 bands, 265 irreducible k-points): 9 s on 4 vCPUs (AMD EPYC).", "Together these used 16 vCPU-minutes."]}}